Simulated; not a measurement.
{"formula": "Sr3LaSi8", "space_group": "P-4m2", "property": "Bader charges", "method": {"name": "r²SCAN, with Bader's analysis of the density", "program": "our DFT code", "known_error": "In our tests on over 100 crystals, our DFT code's and VASP's mean charges of an element differed by 0.01 e in the median, and by about 0.3 e at most, in perchlorates, where our DFT code's match a calculation with all the electrons."}, "notes": ["A Bader charge is not an oxidation state: in a salt it's usually smaller, and in an alloy it also counts how the atoms share the space.", "Our own script averages the atoms' charges, and gives any maximum of the density on a bond between two like atoms of a non-metal or metalloid to those atoms.", "Electrons between the atoms, as in an electride, count as an atom's unless the density has a maximum there."], "values": {"mean_charges_e": {"Sr": 1.34, "La": 1.46, "Si": -0.68}, "mean_basin_volumes_Å3": {"Sr": 18.6, "La": 23.0, "Si": 24.0}}, "structure": {"cell": {"a": 4.447, "c": 13.705}, "sites": [["Sr", "1a", 0, 0, 0], ["Sr", "2g", 0, 0.5, 0.2492], ["La", "1c", 0.5, 0.5, 0.5], ["Si", "2e", 0, 0, 0.4163], ["Si", "2f", 0.5, 0.5, 0.0847], ["Si", "2g", 0, 0.5, 0.6635], ["Si", "2g", 0, 0.5, 0.8339]], "relaxed_in": "r²SCAN", "starting_structure": "a calculated one, made by putting other elements into a structure from the Materials Project or the Crystallography Open Database and relaxing it with the learned potential PET-OMat"}, "ground_state": {"method": "r²SCAN", "program": "our DFT code", "energy_above_hull_meV_per_atom": 3, "magnetic_order": "none"}, "run_times": {"this_property": ["Our DFT code, r²SCAN single point with Bader charges (12 atoms, 324 k-points): 33 s on 4 vCPUs (AMD EPYC)."]}}